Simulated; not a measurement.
{"formula": "Sb2Se3", "space_group": "Pnma", "property": "a dopant's or impurity's charge states, levels and formation energy", "of": {"defect": "Mn on Sb's site", "site": ["Sb", "4c", 0.3552, 0.25, 0.9615]}, "series": ["Guests on Sb's site in Sb2Se3 (Pnma)", "Mn on Sb's site in different crystals"], "results": {"r²SCAN+rVV10": {"method": {"name": "r²SCAN+rVV10 supercell at one k-point, searched from several starting structures in PBEsol, corrected for its size, and set against HSE06's band edges, with the energies of the states that are stable or nearly so from a larger supercell of 120 atoms at four k-points", "program": "VASP 6.6.1 for the supercells and the alignment of the band edges, and our DFT code for the host's permittivities, gap in HSE06 and competing phases, with our own scripts for the search, the relaxations and the size correction", "known_error": "As it's run here, against 45 measured levels of 3d metals on a site (19 in Si or Ge), this method was 0.21 eV off on average, or 17% of the gap (101% at worst), and mostly too high, where guessing mid-gap is 24% off. Any that it didn't find in the gap (8) count as at its edge. That missed our pass mark, since it often mistook the change from one guest to another. As it's run here, 30 levels of 3d metals were 0.19 eV from measured ones on average, or 22% of their mean depth, and mostly too high. Any that it didn't find in the gap (1) count as at its edge. The tests of the method as it's run here weren't blind: the calculation, and our rules for which values count, were refined after results on those cases had been seen, though nothing was fitted to them. With earlier builds and no larger supercell, a blind test passed our mark on 28 levels of Ti to Cu, nearly all in tetrahedral semiconductors, whose depths were 0.18 eV from measured ones on average (21% of the mean depth), though both in gaps of over 3.5 eV were 0.8 eV too high. Formation energies were checked only for 8 interstitial 3d metals in Si, and were 0.43 eV (16%) from measured ones on average, and mostly too low.", "formation_energies": "They are VASP's, all shifted by under 0.01 eV, which is our DFT code's difference from it on single points at a charge of −1, each with its own elements. That is because VASP's PAW files here are lighter."}, "values": {"host_band_gap_in_HSE06_eV": 1.41, "stable_charges": [1, 0, -1], "further_charges_may_be_stable": true, "transition_levels": [{"charges": "+1/0", "above_valence_band_eV": 0.2, "below_conduction_band_eV": 1.21}, {"charges": "0/-1", "above_valence_band_eV": 0.47, "below_conduction_band_eV": 0.94}], "formation_energy_with_fermi_level_at_valence_band_top_eV": {"+1": 0.54, "0": 0.74, "-1": 1.21}, "formation_energy_with_fermi_level_in_mid_gap_eV": 0.5, "growth_for_these_energies": {"favours_the_defect": "most", "chemical_potentials_from_elements_at_0_K_eV": {"Mn": -1.81, "Sb": -0.44}, "in_equilibrium_with": ["solid MnSb₂Se₄ from the Materials Project", "solid MnSe₂ (structure by analogy)"]}, "unpaired_electrons": {"+1": 3, "0": 4, "-1": 5}, "capture_of_a_carrier": {"check_of_the_relaxation_energy": {"method": "r²SCAN+rVV10 in VASP, on its own structures, corrected for each cell's size", "in_the_first_supercell_at_one_k_point_eV": 0.35, "in_120_atoms_with_four_k_points_eV": 0.36}, "charge_before": 0, "captures": "electron", "zero_phonon_line_eV": 0.94, "relaxation_energy_eV": 0.35, "mean_phonon_energy_meV": 17, "huang_rhys_factor": 20.5, "classical_barrier_to_nonradiative_capture_eV": 0.26, "emission_peak_if_radiative_eV": 0.6, "emission_width_at_300_K_eV": 0.32}}, "bader_charges": {"method": "Bader's partition of r²SCAN+rVV10's density in our DFT code, on VASP's structures and spins, in units of e. They are usually much smaller than formal charges.", "by_the_cell's_charge": {"+1": {"guest": 1.14, "atom_that_it_replaces": 1.0, "nearest_neighbours": [{"element": "Se", "count": 5, "mean_charge": -0.64, "in_the_perfect_crystal": -0.67}]}, "0": {"guest": 1.16, "atom_that_it_replaces": 1.0, "nearest_neighbours": [{"element": "Se", "count": 5, "mean_charge": -0.7, "in_the_perfect_crystal": -0.67}]}, "−1": {"guest": 1.13, "atom_that_it_replaces": 1.0, "nearest_neighbours": [{"element": "Se", "count": 5, "mean_charge": -0.77, "in_the_perfect_crystal": -0.67}]}}}, "second_code": {"method": "Our DFT code repeated the stable states in r²SCAN+rVV10 as single points on VASP's structures and spins, with its own PAW files and its own energies of the elements. It then searched each for a lower electronic state, with the spin free and the atoms held. The structures, the band edges, any change in a larger supercell and any hydrogen-like estimate are taken from the first calculation, so those aren't checked.", "levels_above_valence_band": {"(+1/0)": {"VASP_eV": 0.2, "dft_eV": 0.2, "difference_as_percent_of_the_gap": 0.5}, "(0/−1)": {"VASP_eV": 0.47, "dft_eV": 0.49, "difference_as_percent_of_the_gap": 1.5}}, "formation_energy_from_the_elements_in_mid_gap": {"VASP_eV": -0.87, "dft_eV": -0.87, "difference_as_percent": 0.3}, "search_by_charge": {"+1": "It found no state more than 0.05 eV lower.", "0": "It found no state more than 0.05 eV lower.", "−1": "It found no state more than 0.05 eV lower."}}}, "HSE06": {"method": {"name": "HSE06 supercell at one k-point, with the atoms relaxed from where r²SCAN+rVV10 left them after a search in PBEsol, and corrected for its size, with r²SCAN+rVV10's changes of energy in a larger supercell of 120 atoms at four k-points", "program": "Our DFT code, after the semilocal runs in VASP 6.6.1, with our own scripts for the search, the relaxations and the size correction", "known_error": "As it's run here, against 45 measured levels of 3d metals on a site (19 in Si or Ge), this method was 0.18 eV off on average, or 16% of the gap (101% at worst), where guessing mid-gap is 24% off. Any that it didn't find in the gap (7) count as at its edge. That missed our pass mark, since it often mistook the change from one guest to another. As it's run here, 30 levels of 3d metals were 0.18 eV from measured ones on average, or 21% of their mean depth. Any that it didn't find in the gap (5) count as at its edge. The tests of the method as it's run here weren't blind: the calculation, and our rules for which values count, were refined after results on those cases had been seen, though nothing was fitted to them."}, "values": {"host_band_gap_eV": 1.44, "stable_charges": [0, -1], "transition_levels": [{"charges": "0/-1", "above_valence_band_eV": 0.17, "below_conduction_band_eV": 1.27}], "capture_of_a_carrier": {"check_of_the_relaxation_energy": {"method": "r²SCAN+rVV10 in VASP, on its own structures, corrected for each cell's size", "in_the_first_supercell_at_one_k_point_eV": 0.35, "in_120_atoms_with_four_k_points_eV": 0.36}, "charge_before": 0, "captures": "electron", "zero_phonon_line_eV": 1.27, "relaxation_energy_eV": 0.4, "mean_phonon_energy_meV": 18, "huang_rhys_factor": 22.6, "classical_barrier_to_nonradiative_capture_eV": 0.48, "emission_peak_if_radiative_eV": 0.87, "emission_width_at_300_K_eV": 0.35}}, "second_code": {"method": "For a random sample, VASP repeated this study in HSE06 with its own PAW files, from the same structures of r²SCAN's, which it relaxed. It shares the host's gap, the step from the supercell's k-point to the valence-band top, the permittivity and r²SCAN's changes in a larger supercell. It tried only the spins that r²SCAN had, and made no search for a lower state.", "levels_above_valence_band": {"(0/−1)": {"dft_eV": 0.17, "VASP_eV": 0.16, "difference_as_percent_of_the_gap": -0.8}}, "formation_energy_from_the_elements_in_mid_gap": {"dft_eV": -1.67, "VASP_eV": -1.7, "difference_as_percent": -1.4}}}, "DD-RSH-CAM": {"method": {"name": "DD-RSH-CAM supercell at one k-point, with the atoms relaxed from where r²SCAN+rVV10 left them after a search in PBEsol, and also from where the other hybrid did, and corrected for its size, with r²SCAN+rVV10's changes of energy in a larger supercell of 120 atoms at four k-points", "program": "Our DFT code, after the semilocal runs in VASP 6.6.1, with our own scripts for the search, the relaxations and the size correction", "known_error": "As it's run here, against 42 measured levels of 3d metals on a site (19 in Si or Ge), this method was 0.23 eV off on average, or 19% of the gap (89% at worst), where guessing mid-gap is 24% off. Any that it didn't find in the gap (7) count as at its edge. That missed our pass mark, since it often mistook the change from one guest to another. It gave no value for 3 more. As it's run here, 27 levels of 3d metals were 0.44 eV from measured ones on average, or 51% of their mean depth. We count that as a miss. Any that it didn't find in the gap (7) count as at its edge. It gave no value for 3 more, which may be the harder ones. The tests of the method as it's run here weren't blind: the calculation, and our rules for which values count, were refined after results on those cases had been seen, though nothing was fitted to them."}, "values": {"host_band_gap_eV": 1.37, "stable_charges": [0, -1], "further_charges_may_be_stable": true, "transition_levels": [{"charges": "0/-1", "above_valence_band_eV": null, "below_conduction_band_eV": null}]}, "second_code": {"method": "For a random sample, VASP repeated this study in DD-RSH-CAM with its own PAW files, from the same structures of r²SCAN's, which it relaxed. It shares the host's gap, the step from the supercell's k-point to the valence-band top, the permittivity and r²SCAN's changes in a larger supercell. It tried only the spins that r²SCAN had, and made no search for a lower state.", "result": "Neither code has a settled deep level."}}}, "agreement": "The functionals r²SCAN+rVV10, HSE06 and DD-RSH-CAM agree that this defect can turn negative (an acceptor level), but not on whether it can also turn positive (a donor level): in r²SCAN+rVV10 it is stable at a charge of +1, 0 and −1; in HSE06 and DD-RSH-CAM at 0 and −1. A level counts here however deep it is, and needn't dope the crystal. Further charges may be stable in r²SCAN+rVV10 and DD-RSH-CAM. The one level that can be compared is (0/−1): r²SCAN+rVV10 and HSE06 put it 33% and 12% of the way up their gaps, and differ by 21% of the gap. Levels that aren't settled in DD-RSH-CAM are left out of this comparison, and may differ more. These results aren't independent: the hybrids start from r²SCAN+rVV10's structures and spins, or from each other's, and try no other charge, and r²SCAN+rVV10 takes HSE06's band edges.", "formation_energy_from_the_elements_in_mid_gap": {"about": "The guest comes from its element at 0 K, and any atom that it replaces returns to its own, so no compound limits their chemical potentials. The Fermi level is in the middle of HSE06's gap, and each method has its own lowest charge there. The elements have r²SCAN's structures and magnetic orders in each method, but for weak moments and moves worth under 0.05 eV, and any change that r²SCAN found in a larger supercell is added in each. Unless it's noted otherwise, the r²SCAN and rev-vdW-DF2 values are VASP's, shifted by our DFT code's difference from it on single points in r²SCAN. The HSE06 value comes from the same code and supercells as its levels, with no dispersion forces. The rev-vdW-DF2 value comes from single points in VASP on r²SCAN's structures and spins, at each charge within 0.5 eV of the lowest in r²SCAN. HSE06's and rev-vdW-DF2's formation energies haven't been checked against measurements. The charge in mid-gap is −1 in r²SCAN+rVV10, −1 in HSE06, 0 in rev-vdW-DF2. HSE06's value rests on elemental Mn, and a hybrid is poorly suited to a magnetic metal.", "r²SCAN+rVV10": {"program": "VASP, shifted towards our DFT code", "charge": -1, "energy_eV": -0.87}, "HSE06": {"program": "our DFT code", "charge": -1, "energy_eV": -1.67, "by_charge_with_fermi_level_at_valence_band_top_eV": {"0": -1.12, "−1": -0.95}}, "rev-vdW-DF2": {"program": "VASP, shifted towards our DFT code", "charge": 0, "energy_eV": 0.08}, "agreement": {"on_the_sign": "too near zero to tell", "spread_eV": 1.75, "spread_as_percent_of_the_mean_size": 200}}, "explaining_quantities": {"about": "These are for the first supercell, and the charges that came out stable, except those whose energy is only an estimate. Each functional relaxes from the last one's structure, and stops once it's predicted to gain under 8 meV more (16 in r²SCAN, after its first step), so distances may be a few hundredths of an Å off its own minimum, or still the last one's. One k-point can split bonds that should be equal, by as much as 6% for a soft centre in a narrow gap, and so a splitting of that size doesn't show a real distortion. A guest's move off its site may be false too. Orbitals are Kohn–Sham ones at the supercell's one k-point, which misses the band edges, and count from that functional's own valence-band top with no correction for the cell's charge, so they aren't transition levels. The nearest atoms needn't all be bonded.", "host_band_edges_on_r²SCAN+rVV10's_structure_with_the_mean_potentials_aligned": {"r²SCAN+rVV10": {"valence_band_top_eV": 0.0, "conduction_band_bottom_eV": 1.09}, "HSE06": {"valence_band_top_eV": -0.21, "conduction_band_bottom_eV": 1.21}}, "host_static_permittivity_in_r²SCAN_principal_values": [12.8, 101.4, 108.6], "r²SCAN+rVV10": {"moments_and_shares": "within VASP's atomic spheres", "nearest_atoms_of_the_replaced_atom_Å": {"Se": [2.6, 2.8, 2.81, 2.99, 3.01]}, "by_charge": {"+1": {"nearest_atoms_Å": {"Se": [2.39, 2.5, 2.51, 2.54, 2.55]}, "guest_off_its_site_Å": 0.47, "largest_move_of_a_host_atom_Å": 0.45, "the_cell's_moment_μB": 3, "moment_on_the_guest_μB": 3.52, "highest_filled_orbital": {"eV": -0.1, "percent_on_the_guest": 0}, "lowest_empty_orbital": {"eV": 0.13, "percent_on_the_guest": 26}}, "0": {"nearest_atoms_Å": {"Se": [2.55, 2.56, 2.56, 2.57, 2.59]}, "guest_off_its_site_Å": 0.43, "largest_move_of_a_host_atom_Å": 0.39, "the_cell's_moment_μB": 4, "moment_on_the_guest_μB": 3.9, "highest_filled_orbital": {"eV": -0.06, "percent_on_the_guest": 9}, "lowest_empty_orbital": {"eV": 0.32, "percent_on_the_guest": 38}}, "-1": {"nearest_atoms_Å": {"Se": [2.52, 2.67, 2.68, 2.72, 2.73]}, "guest_off_its_site_Å": 0.45, "largest_move_of_a_host_atom_Å": 0.37, "the_cell's_moment_μB": 5, "moment_on_the_guest_μB": 4.36, "highest_filled_orbital": {"eV": 0.11, "percent_on_the_guest": 33}, "lowest_empty_orbital": {"eV": 1.36, "percent_on_the_guest": 1}}}}, "HSE06": {"moments_and_shares": "Hirshfeld's and Voronoi's, in our DFT code", "nearest_atoms_of_the_replaced_atom_Å": {"Se": [2.58, 2.79, 2.8, 2.97, 2.99]}, "by_charge": {"0": {"nearest_atoms_Å": {"Se": [2.56, 2.56, 2.57, 2.57, 2.59]}, "guest_off_its_site_Å": 0.44, "largest_move_of_a_host_atom_Å": 0.41, "the_cell's_moment_μB": 4, "moment_on_the_guest_μB": 4.15, "highest_filled_orbital": {"eV": -0.11, "percent_on_the_guest": 1}, "lowest_empty_orbital": {"eV": 0.51, "percent_on_the_guest": 22}}, "-1": {"nearest_atoms_Å": {"Se": [2.56, 2.71, 2.71, 2.75, 2.75]}, "guest_off_its_site_Å": 0.38, "largest_move_of_a_host_atom_Å": 0.36, "the_cell's_moment_μB": 5, "moment_on_the_guest_μB": 4.58, "highest_filled_orbital": {"eV": -0.07, "percent_on_the_guest": 2}, "lowest_empty_orbital": {"eV": 1.8, "percent_on_the_guest": 1}}}}, "DD-RSH-CAM": {"moments_and_shares": "Hirshfeld's and Voronoi's, in our DFT code", "nearest_atoms_of_the_replaced_atom_Å": {"Se": [2.58, 2.79, 2.8, 2.98, 3.0]}, "by_charge": {"-1": {"is_settled": false, "nearest_atoms_Å": {"Se": [2.6, 2.74, 2.74, 2.77, 2.77]}, "guest_off_its_site_Å": 0.35, "largest_move_of_a_host_atom_Å": 0.36, "the_cell's_moment_μB": 5, "moment_on_the_guest_μB": 4.72, "highest_filled_orbital": {"eV": -0.08, "percent_on_the_guest": 1}, "lowest_empty_orbital": {"eV": 1.72, "percent_on_the_guest": 0}}}}}, "structure": {"host": {"relaxed_in": "r²SCAN+rVV10", "relaxed_by": "our DFT code", "cell": {"a": 12.011, "b": 3.989, "c": 11.609}, "sites": [["Sb", "4c", 0.0304, 0.25, 0.171], ["Sb", "4c", 0.3552, 0.25, 0.9615], ["Se", "4c", 0.0531, 0.25, 0.6286], ["Se", "4c", 0.2104, 0.25, 0.3061], ["Se", "4c", 0.3721, 0.25, 0.5542]], "starting_structure": "a measured one from the Crystallography Open Database"}, "defect_in_r²SCAN+rVV10": {"supercell_vectors_Å": [[0.0, 0.0, -11.609], [0.0, -11.966, 0.0], [-12.011, 0.0, 0.0]], "the_16_nearest_atoms_from_the_guest_by_charge_Å": {"+1": [["Se", 2.13, 0.0, -1.09], ["Se", -1.04, 1.71, -1.5], ["Se", -1.05, -1.72, -1.49], ["Se", 0.59, -1.74, 1.76], ["Se", 0.6, 1.78, 1.73], ["Sb", 3.09, -1.96, 0.93], ["Sb", 3.12, 2.0, 0.89], ["Se", -3.15, -1.98, 1.19], ["Se", -3.14, 2.03, 1.19], ["Sb", -0.45, 3.92, 0.11], ["Sb", -0.46, -3.92, 0.12], ["Sb", 1.01, 1.96, -3.31], ["Sb", 1.0, -1.98, -3.32], ["Se", 1.93, -4.0, -0.94], ["Se", 1.94, 4.03, -0.96], ["Se", -0.21, -0.01, -4.64]], "0": [["Se", 2.29, 0.01, -1.14], ["Se", -1.08, 1.75, -1.52], ["Se", -1.09, -1.77, -1.5], ["Se", 0.62, -1.77, 1.77], ["Se", 0.62, 1.79, 1.77], ["Sb", 3.08, -1.92, 0.82], ["Sb", 3.09, 1.95, 0.82], ["Se", -3.1, 1.94, 1.21], ["Sb", 1.0, 1.94, -3.22], ["Sb", 0.99, -1.98, -3.23], ["Sb", -0.43, 3.92, 0.12], ["Sb", -0.43, -3.92, 0.13], ["Se", -3.13, -2.08, 1.21], ["Se", 1.95, -4.01, -0.95], ["Se", 1.94, 4.01, -0.97], ["Se", -0.16, -0.02, -4.63]], "-1": [["Se", 2.27, 0.0, -1.11], ["Se", -1.18, 1.85, -1.52], ["Se", -1.19, -1.87, -1.5], ["Se", 0.64, 1.85, 1.89], ["Se", 0.64, -1.85, 1.89], ["Sb", 3.05, 1.96, 0.88], ["Sb", 3.05, -1.95, 0.88], ["Sb", 0.91, 1.94, -3.15], ["Sb", 0.9, -2.0, -3.15], ["Se", -3.11, 1.91, 1.24], ["Sb", -0.45, 3.9, 0.15], ["Sb", -0.44, -3.91, 0.16], ["Se", -3.14, -2.11, 1.25], ["Se", 1.93, 4.0, -0.93], ["Se", 1.93, -4.02, -0.92], ["Se", -0.22, -0.03, -4.58]]}}}, "notes": {"on all the methods": ["Charges from +4 to −2 were calculated, in a supercell of 60 atoms whose images lie 11.6 Å apart. There, at one mean-value k-point, away from Γ, VASP relaxed 136 defect structures with PBEsol, and then, with r²SCAN+rVV10, the best at each charge that the defect held. A relaxation stops, often at its first step in the second functional, once it is predicted to gain under 4 meV more in the first or 8 meV in the second (16 after its first step), and that gain is counted. One that runs out of steps may have up to 50 meV left. The size correction (after Kumagai and Oba) uses a static permittivity of 13 to 109 by axis. Of the structures in PBEsol, 20 began from random distortions on the reported site, at charges of +1, 0 and −1, and three of these came to no usable end. Where PBEsol left other forms near the best there, the lowest few were relaxed in r²SCAN+rVV10 too. That stage found no clearly lower state that is counted. Each of two sites of Sb had its own search through the charges. The numbers here are for the site Sb2, on which the defect costs least in r²SCAN+rVV10, to within 0.05 eV, at a charge of 0.", "The levels on the other site are only for information, and are from r²SCAN+rVV10's energies in the first supercell, counted from HSE06's valence-band top. On Sb1 it costs 0.10 eV more in mid-gap, and has (+4/+1) unsettled at 0.15 eV; (+1/0) at 0.16 eV; (0/−1) at 0.44 eV, though not all of that is settled. So a lower state on another site may have been missed.", "Only the nearest neighbours are listed, so longer bonds may be left out.", "An element's sites are numbered in the order in which the structure lists them.", "Every value leaves out spin–orbit coupling, which in r²SCAN+rVV10 narrows the host's gap by 0.09 eV (8%).", "The host was relaxed with its symmetry kept. On a coarser k-mesh that both codes took, VASP's gap with the supercell's PAW files differs from our DFT code's in HSE06 by −0.030 eV (−2.1%), and in DD-RSH-CAM by −0.054 eV (−4.0%). The conduction-band bottom is set by our DFT code's gap, so depths below it from VASP's cells would change by as much against VASP's own.", "DD-RSH-CAM's share of exact exchange comes from the electronic permittivity in r²SCAN, and wasn't made self-consistent. Fitted to the screening in the random-phase approximation on r²SCAN's bands, its inverse range is 1.19 Å⁻¹.", "The search can still miss a lower structure. In 91 settled defects of a random sample, twelve further random starting structures at each charge that they held lowered the least energy at some Fermi level by over 0.1 eV in 11, in r²SCAN's first supercell. The median of those falls was 0.4 eV (17% of the gap), and the largest 1.9 eV. Counting unstable charges too, 27 of 424 states fell by over 0.1 eV. This record's values include no such further random structures.", "To scale any error here, 0.1 eV is 7.1% of this crystal's gap in HSE06. The tests and other runs of ours that the methods' notes cite mostly used earlier builds of the programs."], "on r²SCAN+rVV10": ["Aligned by the mean electrostatic potential, HSE06's valence-band top lies 0.21 eV below r²SCAN+rVV10's, and its conduction-band bottom 0.12 eV above r²SCAN+rVV10's, whose gap is 1.09 eV with the supercell's settings. Unless it is said below, a deep level stays put while those edges move, so its depth changes by that edge's shift.", "With r²SCAN+rVV10, VASP also relaxed the states that are stable or nearly so in a larger supercell, of 120 atoms whose images lie 16.7 Å apart, and corrected them likewise. That changed their energies by −0.06 eV at +1, −0.05 eV at 0 and +0.03 eV at −1. In that cell they and the perfect crystal were last relaxed with four k-points in place of one, which by itself changed their energies by up to 0.01 eV. The results include those changes, while the structures and the relaxation that follows a capture are the first cell's. Any other charge takes the change of the nearest one that was repeated. Counting from the valence-band top, the first cell alone gave (+1/0) at 0.19 eV; (0/−1) at 0.39 eV.", "At a charge of +1, with three unpaired electrons and 84% of the atoms' spin on one Mn, it has 5 Se at 2.39 to 2.55 Å, where Sb had 5 Se at 2.60 to 2.99 Å, and lies 0.5 Å off the site. At a charge of 0, with four unpaired electrons and 90% of the atoms' spin on one Mn, it has 5 Se at 2.55 to 2.59 Å, where Sb had 5 Se at 2.60 to 2.99 Å, and lies 0.4 Å off the site. At a charge of −1, with five unpaired electrons and 96% of the atoms' spin on one Mn, it has 5 Se at 2.52 to 2.73 Å, where Sb had 5 Se at 2.60 to 2.99 Å, and lies 0.5 Å off the site.", "At a charge of 0 the defect can capture an electron from the conduction-band bottom, which frees 0.94 eV. The atoms then move, by 3.4 amu^½ Å in mass-weighted distance, and give 0.35 eV to phonons, so the emission peaks at 0.60 eV. Of that relaxation, 0.10 eV is the correction for the cell's size, mostly for the ions' polarisation beyond it. The motion and its forces are only those within the cell. By the forces that set off that motion, the phonons' mean energy is 17 meV, and so the Huang–Rhys factor is 20. That makes the band 0.18 eV wide at half its height in the cold, and 0.32 eV at 300 K. The two states' parabolas cross 0.26 eV up, which is the classical barrier to capture without light. Any error in HSE06's gap passes into these energies. Stiff modes rule the phonons' mean energy, so the Huang–Rhys factor is a lower bound. This isn't the light of a transition within Mn's own d or f shells, which wasn't calculated. In our tests of an earlier version of this method in GaN, emission peaks were 0.15 to 0.9 eV too low, or 4 to 26% of its gap.", "Where Mn has a partly filled d or f shell, its levels are less sure, since r²SCAN misplaces such a shell. At a charge of +4 a state with two unpaired electrons lay lowest in PBEsol, but had some of its charge in a band. So the one that was kept, with no unpaired electrons, may be an excited state, and that charge more stable than it seems.", "No formation energy is given at a charge of +4, +2 or −2, where the spin that lay lowest in PBEsol had some of its charge in a band, so that the one that was kept may be an excited state.", "With the Fermi level less than 0.20 eV below the conduction-band bottom its energy is below zero, so it would form until it had pushed the Fermi level back.", "The level (+1/0) lies inside r²SCAN's own valence band, and would leave the gap if it moved with that edge to HSE06's.", "The chemical potentials rest on energies at 0 K in r²SCAN+rVV10, by our DFT code, of the elements, the host and any competing phases, each relaxed within its symmetry and searched for lower magnetic states in small cells. Those phases were picked from lists of known and predicted crystals by earlier calculations and learned potentials' estimates, so one may have been missed. Unmeasured cells that seem to be only the host with a little of the guest weren't counted.", "The potentials depend on a compound of which our lists have no measured structure. If it isn't really so stable, the defect would usually cost less."], "on HSE06": ["Our DFT code then relaxed the perfect cell and nine of the defect's structures in HSE06, on the same lattice but without dispersion forces. The perfect cell's atoms moved by up to 0.03 Å, which gained 0.14 eV, and the defect's structures were given the same moves beforehand. The valence-band top and the gap of 1.44 eV are HSE06's by our DFT code for the crystal's own cell, whose atoms were relaxed likewise, but on a k-mesh and with its symmetry kept. That widened the gap by 0.03 eV.", "At each structure's end our DFT code searched for a lower electronic state, with the net spin free. The atoms were held in that search, so it can miss a state that is lower only once they have moved. At a charge of +2 it found a state 1.58 eV lower, with a net moment of 2.0 μB, which isn't counted, since a carrier is in a band or a wide orbital there, which gains too much by exchange with itself in so small a cell. At a charge of −2 it found a state 2.75 eV lower, with a net moment of 4.0 μB, which isn't counted, since a carrier is in a band or a wide orbital there, which gains too much by exchange with itself in so small a cell.", "With r²SCAN+rVV10, VASP also relaxed the states that are stable or nearly so in a larger supercell, of 120 atoms whose images lie 16.7 Å apart, and corrected them likewise. That changed their energies by −0.06 eV at +1, −0.05 eV at 0 and +0.03 eV at −1. In that cell they and the perfect crystal were last relaxed with four k-points in place of one, which by itself changed their energies by up to 0.01 eV. HSE06 wasn't run in that cell, and its energies at those charges are given the same changes. Any other charge takes the change of the nearest one that was repeated.", "As the Fermi level rises through the gap, the defect's charge goes from 0 to −1. (0/−1) lies 0.17 eV above the valence-band top and 1.27 eV below the conduction-band bottom. No positive state was found to be stable in the gap (though the crossing (+1/0) lies only 0.06 eV inside the valence band).", "Counting from the valence-band top, the study from r²SCAN+rVV10's energies, in HSE06's gap of 1.41 eV on r²SCAN's structure, has (+1/0) at 0.20 eV; (0/−1) at 0.47 eV.", "At a charge of 0, with four unpaired electrons and 87% of the atoms' spin on one Mn, it has 5 Se at 2.56 to 2.59 Å, where Sb had 5 Se at 2.57 to 2.98 Å, and lies 0.4 Å off the site. At a charge of −1, with five unpaired electrons and 92% of the atoms' spin on one Mn, it has 5 Se at 2.56 to 2.75 Å, where Sb had 5 Se at 2.57 to 2.98 Å, and lies 0.4 Å off the site.", "In HSE06 some of the charge is in a band at a charge of +4, so that state is left out.", "The defect's own relaxation in HSE06 gained 0.03 eV at +2, 0.05 eV at +1, 0.02 eV at 0, 0.05 eV at −1 and 0.19 eV at −2.", "At a charge of 0 the defect can capture an electron from the conduction-band bottom, which frees 1.27 eV. The atoms then move, by 4.0 amu^½ Å in mass-weighted distance, and give 0.40 eV to phonons, so the emission peaks at 0.87 eV. Of that relaxation, 0.10 eV is the correction for the cell's size, mostly for the ions' polarisation beyond it. The motion and its forces are only those within the cell. By the forces that set off that motion, the phonons' mean energy is 18 meV, and so the Huang–Rhys factor is 23. That makes the band 0.20 eV wide at half its height in the cold, and 0.35 eV at 300 K. The two states' parabolas cross 0.48 eV up, which is the classical barrier to capture without light. Any error in HSE06's gap passes into these energies. Stiff modes rule the phonons' mean energy, so the Huang–Rhys factor is a lower bound. This isn't the light of a transition within Mn's own d or f shells, which wasn't calculated. This hybrid's light, as it's calculated here, wasn't checked against measurement.", "Where Mn has a partly filled d or f shell, its levels are less sure, since its starting structures and spins come from semilocal functionals, and a hybrid too can misplace such a shell.", "These further numbers aren't settled. A state at a charge of +4 isn't counted, since some of the charge is in a band. If it is counted, then by HSE06's own states, at +4, +2, +1, 0, −1 and −2, (+4/0) lies 0.05 eV above the valence-band top. The energy of so spread a hole depends on the cell. At its one k-point, the perfect crystal's highest filled level lies 0.12 eV below the valence-band top, and the hole gains up to 0.08 eV by exchange with itself."], "on DD-RSH-CAM": ["Our DFT code then relaxed the perfect cell and eleven of the defect's structures in DD-RSH-CAM, on the same lattice but without dispersion forces. The perfect cell's atoms moved by up to 0.03 Å, which gained 0.07 eV, and the defect's structures were given the same moves beforehand. The valence-band top and the gap of 1.37 eV are DD-RSH-CAM's by our DFT code for the crystal's own cell, whose atoms were relaxed likewise, but on a k-mesh and with its symmetry kept. That widened the gap by 0.02 eV. DD-RSH-CAM's share of exact exchange falls from 100% at short range to 7% at long range, which is the inverse of the crystal's electronic permittivity, and is half way between at 0.4 Å.", "At each structure's end our DFT code searched for a lower electronic state, with the net spin free. The atoms were held in that search, so it can miss a state that is lower only once they have moved. At a charge of −2 it found a state 5.18 eV lower, with a net moment of 4.0 μB, which isn't counted, since a carrier is in a band or a wide orbital there, which gains too much by exchange with itself in so small a cell.", "At a charge of +1 the defect was also relaxed from the structure and spin that it has in HSE06, which gave no clearly lower state that it holds tightly. At a charge of 0 the defect was also relaxed from the structure and spin that it has in HSE06, which gave no clearly lower state that it holds tightly.", "With r²SCAN+rVV10, VASP also relaxed the states that are stable or nearly so in a larger supercell, of 120 atoms whose images lie 16.7 Å apart, and corrected them likewise. That changed their energies by −0.06 eV at +1, −0.05 eV at 0 and +0.03 eV at −1. In that cell they and the perfect crystal were last relaxed with four k-points in place of one, which by itself changed their energies by up to 0.01 eV. DD-RSH-CAM wasn't run in that cell, and its energies at those charges are given the same changes. Any other charge takes the change of the nearest one that was repeated.", "As the Fermi level rises through the gap, the defect's charge goes from 0 to −1. (0/−1) isn't settled: at a charge of 0, a further hole may well be held like the one before it, but this method can't show by how much. It isn't known whether the defect can turn positive.", "Counting from the valence-band top, the study from r²SCAN+rVV10's energies, in HSE06's gap of 1.4 eV, has (+1/0) at 0.20 eV; (0/−1) at 0.47 eV. That puts (+1/0) 1.21 eV and (0/−1) 0.94 eV below HSE06's conduction-band bottom.", "At a charge of −1, with five unpaired electrons and 94% of the atoms' spin on one Mn, it has 5 Se at 2.60 to 2.77 Å, where Sb had 5 Se at 2.57 to 2.98 Å, and lies 0.3 Å off the site.", "In DD-RSH-CAM some of the charge is in a band at a charge of +4, +2, +1 and 0, so those are left out.", "The defect's own relaxation in DD-RSH-CAM gained 0.08 eV at −1 and 0.56 eV at −2.", "Where Mn has a partly filled d or f shell, its levels are less sure, since its starting structures and spins come from semilocal functionals, and a hybrid too can misplace such a shell.", "These further numbers aren't settled. States at a charge of +4 and 0 aren't counted, since some of the charge is in a band. If they are counted, then by DD-RSH-CAM's own states, at +4, +2, +1, 0, −1 and −2, (+4/0) lies 0.06 eV above the valence-band top, and (0/−1) lies 0.13 eV above the valence-band top. The energy of so spread a hole depends on the cell. At its one k-point, the perfect crystal's highest filled level lies 0.12 eV below the valence-band top, and the hole gains up to 0.11 eV by exchange with itself."]}, "run_times": ["HSE06 single point, with a search for lower states, in our DFT code, 2 runs (60 atoms): 491 to 544 s each on 8 vCPUs (Intel Xeon).", "HSE06 relaxation, with a search for lower states, in our DFT code, 10 runs (60 atoms): 493 to 9,201 s each on 8 vCPUs (AMD EPYC, Intel Xeon).", "HSE06 band edges of the host in our DFT code, 2 runs (20 atoms): 41 to 64 s each on 16 vCPUs (AMD EPYC, Intel Xeon).", "HSE06 relaxation of the host's own cell in our DFT code (20 atoms): 90 s on 8 vCPUs (AMD EPYC).", "DD-RSH-CAM single point, with a search for lower states, in our DFT code (60 atoms): 923 s on 8 vCPUs (Intel Xeon).", "DD-RSH-CAM relaxation, with a search for lower states, in our DFT code, 12 runs (60 atoms): 442 to 10,238 s each on 8 vCPUs (AMD EPYC, Intel Xeon).", "DD-RSH-CAM band edges of the host in our DFT code, 2 runs (20 atoms): 62 to 90 s each on 16 vCPUs (AMD EPYC, Intel Xeon).", "DD-RSH-CAM relaxation of the host's own cell in our DFT code (20 atoms): 147 s on 8 vCPUs (AMD EPYC).", "HSE06 single point of a reference in our DFT code, 2 runs (2 to 29 atoms): 64 to 716 s each on 8 vCPUs (AMD EPYC, Intel Xeon).", "r²SCAN+rVV10 single point, with a search for lower states, in our DFT code, 4 runs (60 atoms): 110 to 173 s each on 8 vCPUs (Intel Xeon).", "r²SCAN+rVV10 single point of a reference in our DFT code, 2 runs (2 to 29 atoms): 8 to 79 s each on 8 vCPUs (AMD EPYC, Intel Xeon)."]}